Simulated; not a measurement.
{"formula": "Rb2Cu2HgCl6", "space_group": "C2/m", "property": "band gap", "method": {"name": "HSE06, without phonons or spin–orbit coupling, but for the values that name the coupling", "program": "dft", "known_error": "In our tests on 80 compounds of Cu or Ag, HSE06 missed the measured gap by 0.35 eV on average, and was usually too narrow."}, "notes": ["The change that spin–orbit coupling makes to the gap is from HSE06 made self-consistent with it.", "The remaining notes are on the crystal's structure and ground state.", "r²SCAN binds monovalent Cu in halides too weakly against divalent Cu and the metal, by 0.3 to 0.5 eV for each Cu atom in our tests against measurement. So it makes the real CuCl, CuBr and CuI unstable, and halides with less Cu too stable."], "structure": {"cell": {"a": 12.803, "b": 7.212, "c": 7.263, "beta": 119.47}, "sites": [["Rb", "4i", 0.2314, 0, 0.7098], ["Cu", "4i", 0.4433, 0, 0.2947], ["Hg", "2a", 0, 0, 0], ["Cl", "4i", 0.2487, 0, 0.1782], ["Cl", "8j", 0.0439, 0.2482, 0.297]], "relaxed_in": "r²SCAN+rVV10", "starting_structure": "a calculated one from the Alexandria database"}, "values": {"band_gap_eV": 1.54, "gap_type": "direct", "valence_top_at": "Γ", "conduction_bottom_at": "Γ", "least_direct_gap_eV": 1.54, "band_gap_with_spin_orbit_eV": 1.53, "least_direct_gap_with_spin_orbit_eV": 1.53}, "ground_state": {"method": "r²SCAN+rVV10", "program": "dft", "energy_above_hull_meV_per_atom": 43, "band_gap_eV": 0.5, "band_gap_with_spin_orbit_eV": 0.49, "magnetic_order": "none"}, "run_times": {"this_property": ["HSE06 single point with band energies (11 atoms, 48 k-points, bands at 3 k-points): 35 s on 16 vCPUs (Intel Xeon).", "HSE06 single point (11 atoms, 16 k-points): 10 s on 16 vCPUs (Intel Xeon).", "HSE06+SOC single point (11 atoms, 16 k-points): 1.9 min on 16 vCPUs (Intel Xeon).", "Together these used 42 vCPU-minutes."]}}